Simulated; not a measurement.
{"formula": "Ca2ZnGa", "space_group": "P4/mmm", "property": "Bader charges", "method": {"name": "r²SCAN, with Bader's analysis of the density", "program": "our DFT code", "known_error": "In our tests on over 100 crystals, our DFT code's and VASP's mean charges of an element differed by 0.01 e in the median, and by about 0.3 e at most, in perchlorates, where our DFT code's match a calculation with all the electrons."}, "notes": ["A Bader charge is not an oxidation state: in a salt it's usually smaller, and in an alloy it also counts how the atoms share the space.", "Our own script averages the atoms' charges, and gives any maximum of the density on a bond between two like atoms of a non-metal or metalloid to those atoms.", "Electrons between the atoms, as in an electride, count as an atom's unless the density has a maximum there."], "values": {"mean_charges_e": {"Ca": 1.3, "Zn": -1.1, "Ga": -1.5}, "mean_basin_volumes_Å3": {"Ca": 15.1, "Zn": 31.4, "Ga": 35.6}}, "structure": {"cell": {"a": 5.201, "c": 3.593}, "sites": [["Ca", "2e", 0, 0.5, 0.5], ["Zn", "1a", 0, 0, 0], ["Ga", "1c", 0.5, 0.5, 0]], "relaxed_in": "r²SCAN", "starting_structure": "a calculated one from the Alexandria database"}, "ground_state": {"method": "r²SCAN", "program": "our DFT code", "energy_above_hull_meV_per_atom": 36, "magnetic_order": "none"}, "run_times": {"this_property": ["Our DFT code, r²SCAN single point with Bader charges (4 atoms, 2,106 k-points): 11 s on 4 vCPUs (Intel Xeon)."]}}